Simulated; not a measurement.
{"formula": "ZnFeSnO4", "space_group": "P4_122", "property": "relaxed structure and formation energy", "method": {"name": "r²SCAN+U (U = 2.5 eV on Fe)", "program": "dft", "known_error": "On oxides and halides with a U in our tests, it missed measured formation enthalpies by 0.03 eV per atom and volumes by 1% on average. Its competing phases and elements may have used any of our builds. Put on one zero, their energies agreed within 0.13 meV per atom in nine of ten, but about one magnetic run in fifty ended in another state."}, "notes": ["A learned potential took the relaxation's first steps, and DFT finished it. No distortion of lower symmetry was looked for, except any that an order of spins or orbitals brings, so the crystal may be unstable against one.", "The values with spin–orbit coupling rest on a further run, with no atom moved and the spins started along c. All the others leave it out.", "The hull is built from a list of measured and predicted phases of these elements, in the same method. Most of those were relaxed by a learned potential and then loosely by DFT, which in a few left the potential's cell as it was.", "The energies of the metals with a U, and of O₂, F₂ and Cl₂, each have a shift that is fitted to measured formation enthalpies.", "A label such as O1 counts that element's sites, in the structure's order.", "The formation energy is relative to hcp Zn, Fe's fitted energy, grey Sn and O₂'s fitted energy.", "Our list of phases has no other structure of this formula, so none was compared.", "In our tests on oxides, the gap in r²SCAN with a U missed measured ones by 0.5 eV on average, and was about as often too wide as too narrow.", "r²SCAN+U can choose the wrong magnetic order, or give one to a crystal that really has none."], "caution": "Some of these results are doubtful; see the notes after them.", "values": {"formation_energy_eV_per_atom": -1.725, "energy_above_hull_meV_per_atom": 19, "band_gap_eV": 0.79, "gap_is_direct": false, "least_direct_gap_eV": 0.94, "density_g_per_cm3": 6.07, "volume_Å3_per_atom": 11.88, "magnetic_order": "antiferromagnetic", "kind_of_order_is_decided_in_this_method": true, "net_moment_μB_per_formula_unit": 0.0, "formation_energy_with_spin_orbit_eV_per_atom": -1.722, "band_gap_with_spin_orbit_eV": 0.79, "dimensions_of_bonding": 3, "is_polar": false, "nearest_neighbours_Å": {"Fe–O": 1.99, "Sn–O": 2.04, "Zn–O": 2.08}, "neighbours": {"Zn": "6 O (2 at 2.08, 2 at 2.11 and 2 at 2.21 Å) [ZnO₆ octahedron, angles 83 to 101°]", "Fe": "4 O (2 at 1.99 and 2 at 2.09 Å) [FeO₄ tetrahedron, angles 104 to 113°]", "Sn": "6 O (2 at 2.04, 2 at 2.08 and 2 at 2.10 Å) [SnO₆ octahedron, angles 83 to 97°]", "O1": "1 Fe at 1.99 Å, 1 Sn at 2.04 Å and 2 Zn at 2.08 and 2.11 Å", "O2": "2 Sn at 2.08 and 2.10 Å, 1 Fe at 2.09 Å and 1 Zn at 2.21 Å"}, "shortest_distances_of_other_pairs_Å": {"Zn–Zn": 2.96, "Zn–Sn": 3.11, "Sn–Sn": 3.14, "Zn–Fe": 3.49, "Fe–Sn": 3.57, "Fe–Fe": 3.71}, "lowest_mixture_of_other_formulas": [{"formula": "SnO2", "space_group": "P4_2/mnm", "share_of_atoms": 0.429, "formation_energy_eV_per_atom": -1.968, "structure_is_from": "the Materials Project"}, {"formula": "ZnO", "space_group": "P6_3mc", "share_of_atoms": 0.286, "formation_energy_eV_per_atom": -1.71, "structure_is_from": "the Materials Project"}, {"formula": "Fe3O4", "space_group": "Imma", "share_of_atoms": 0.25, "formation_energy_eV_per_atom": -1.65, "structure_is_from": "the Materials Project"}, {"formula": "Fe", "share_of_atoms": 0.036}], "energy_above_that_mixture_meV_per_atom": 19}, "structure": {"cell": {"a": 6.215, "c": 8.613}, "sites": [["Zn", "4a", 0, 0.2319, 0], ["Fe", "4c", 0.2435, 0.2435, 0.375], ["Sn", "4b", 0.5, 0.2404, 0], ["O", "8d", 0.0189, 0.2572, 0.7565], ["O", "8d", 0.2579, 0.476, 0.9905]], "relaxed_in": "r²SCAN+U (U = 2.5 eV on Fe)", "before_relaxation": {"source": "a calculated one from the Open Quantum Materials Database", "space_group": "P4_122", "cell": {"a": 6.211, "c": 8.626}, "sites": [["Zn", "4a", 0, 0.2313, 0], ["Fe", "4c", 0.246, 0.246, 0.375], ["Sn", "4b", 0.5, 0.2388, 0], ["O", "8d", 0.0158, 0.2565, 0.7567], ["O", "8d", 0.257, 0.4771, 0.9917]]}}, "notes_on_the_results": {"notes": ["Through its 6 O, Zn shares edges with 2 Zn and 4 Sn, and corners with 6 Fe. Through its 4 O, Fe shares corners with 6 Zn and 6 Sn. Through its 6 O, Sn shares edges with 4 Zn and 2 Sn, and corners with 6 Fe.", "The lowest calculated mixture of competing phases rests on the fitted energy of Fe, with which that metal's compounds are usually off by 0.1 eV for each of its atoms, and seldom by over 0.3. Alloys and other metal-rich compounds of Fe are left out in r²SCAN+U, and one of them might lower the mixture.", "Occupations of the d shells' natural orbitals, out of 1 for each spin, with U = 2.5 eV on Fe: Fe, majority 1.00 × 2, 0.99 × 3 and minority 0.99, 0.09 × 2, 0.06, 0.04.", "The electrons with a U may settle in several states, and this is the lowest that a search found in this cell.", "The band gap is indirect, from M to Γ. The least direct gap lies at Γ."]}, "run_times": {"relaxation_and_ground_state": ["The learned potential PET-OMat, first guess at the structure, which DFT may not use (28 atoms): 10 s on 4 vCPUs (AMD EPYC).", "r²SCAN+U single point, 9 runs (28 atoms): from 24 s (36 k-points, light settings) to 79 s (36 k-points, spin-polarised, light settings) on 4 vCPUs, summing to 8.3 min.", "r²SCAN+U single point, 15 runs (spin-polarised): from 21 s (28 atoms, 36 k-points, light settings) to 1.8 min (28 atoms, 256 k-points) on 16 vCPUs, summing to 13 min.", "r²SCAN+U search for the lowest filling of the orbitals, 2 runs (28 atoms, 8 k-points, spin-polarised, light settings): 61 s to 2.3 min each on 4 vCPUs.", "r²SCAN+U relaxation (28 atoms, 64 k-points, spin-polarised, 6 steps): 69 s on 16 vCPUs (Intel Xeon).", "r²SCAN+U single point with band energies, 3 runs (28 atoms, spin-polarised): from 25 s (36 k-points, bands at 12 k-points) to 97 s (180 k-points, bands at 91 k-points) on 16 vCPUs (Intel Xeon), summing to 3.1 min.", "r²SCAN+U+SOC single point with band energies (28 atoms, 36 k-points, bands at 12 k-points): 44 s on 16 vCPUs (Intel Xeon).", "Together these used 5.6 vCPU-hours."]}}